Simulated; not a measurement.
{"formula": "CaNb2O(P4O13)(P2O7)", "space_group": "C2/m", "property": "electronic permittivity and Born charges", "method": {"name": "HSE06 perturbation theory, with the ions held, on the structure from r²SCAN", "program": "dft", "known_error": "In our tests of HSE06 on 19 crystals without moments, the electronic permittivity was typically 2% from the measured one, and at worst 35% too low."}, "notes": ["The indices and the reflectance, at normal incidence, hold well below the gap and above the vibrations, and the polarisability is by Clausius and Mossotti's relation. A single permittivity is a mean over directions, and the single index and the reflectance follow from the mean electronic permittivity. The principal indices are listed lowest first, and the birefringence is their spread.", "Tensors have x along a and y in the plane of a and b, and a Born tensor is that of the atom at its site's listed position, with a row for each direction of the field. An element's sites are numbered in the structure's order.", "The structure's stability wasn't tested in HSE06.", "The remaining notes are on the crystal's structure and ground state.", "The gap in r²SCAN is typically 20 to 30% too narrow, by our tests."], "values": {"electronic_permittivity": 2.71, "refractive_index": 1.65, "principal_refractive_indices": [1.618, 1.659, 1.66], "birefringence": 0.042, "reflectance_below_the_gap": 0.06, "electronic_polarisability_Å3_per_formula_unit": 38.0, "electronic_permittivity_tensor": [[2.66, 0, 0.06], [0, 2.75, 0], [0.06, 0, 2.72]], "born_charges_e": [{"site": "Ca", "mean": 2.76, "tensor": [[2.54, 0, 0.08], [0, 2.9, 0], [-0.18, 0, 2.84]]}, {"site": "Nb1", "mean": 6.96, "tensor": [[6.2, 0, 0.5], [0, 7.83, 0], [0.14, 0, 6.84]]}, {"site": "Nb2", "mean": 5.77, "tensor": [[5.93, 0, 0.12], [0, 6.08, 0], [1.08, 0, 5.3]]}, {"site": "P1", "mean": 4.28, "tensor": [[4.71, 0, -0.68], [0, 4.85, 0], [0.23, 0, 3.27]]}, {"site": "P2", "mean": 4.63, "tensor": [[5.04, 0, 0.4], [0, 5.3, 0], [-0.75, 0, 3.55]]}, {"site": "P3", "mean": 3.85, "tensor": [[3.92, 0.72, 0.47], [0.29, 3.47, 0.71], [-0.07, -0.53, 4.17]]}, {"site": "P4", "mean": 4.33, "tensor": [[4.35, -0.45, 0.34], [-1.11, 3.69, 0.17], [0.55, -0.41, 4.95]]}, {"site": "O1", "mean": -1.79, "tensor": [[-1.44, 0, -0.97], [0, -1.01, 0], [-1.03, 0, -2.92]]}, {"site": "O2", "mean": -1.5, "tensor": [[-1.25, 0, 0.38], [0, -1.23, 0], [0.26, 0, -2.01]]}, {"site": "O3", "mean": -2.03, "tensor": [[-3.43, 0, -1.41], [0, -1.1, 0], [-0.8, 0, -1.55]]}, {"site": "O4", "mean": -1.58, "tensor": [[-0.92, 0, 0.35], [0, -0.85, 0], [0.42, 0, -2.98]]}, {"site": "O5", "mean": -1.89, "tensor": [[-1.53, 0, 0.84], [0, -1.19, 0], [0.72, 0, -2.95]]}, {"site": "O6", "mean": -1.86, "tensor": [[-2.57, 0.22, 0.96], [0.5, -1.05, -0.23], [1.28, -0.14, -1.95]]}, {"site": "O7", "mean": -2.33, "tensor": [[-1.4, 0.06, -1.26], [0.15, -1.02, 0.13], [-1.25, 0.09, -4.59]]}, {"site": "O8", "mean": -2.37, "tensor": [[-2.44, -1.74, 0.32], [-1.91, -3.67, 0.46], [0.5, 0.51, -1.0]]}, {"site": "O9", "mean": -2.22, "tensor": [[-2.16, 1.41, 0.66], [1.72, -3.34, -0.99], [0.4, -0.56, -1.16]]}, {"site": "O10", "mean": -1.92, "tensor": [[-2.06, -1.41, -0.5], [-1.17, -2.46, -0.67], [-0.37, -0.54, -1.23]]}, {"site": "O11", "mean": -1.47, "tensor": [[-1.5, 0.5, -0.05], [0.53, -1.68, -0.11], [0.01, 0.03, -1.24]]}, {"site": "O12", "mean": -1.59, "tensor": [[-1.49, -0.45, -0.24], [-0.35, -1.88, -0.34], [-0.29, -0.33, -1.4]]}, {"site": "O13", "mean": -2.21, "tensor": [[-2.56, 1.78, -0.53], [1.73, -2.85, 0.48], [-0.82, 0.77, -1.24]]}]}, "structure": {"cell": {"a": 13.336, "b": 10.656, "c": 12.419, "beta": 96.1}, "sites": [["Ca", "4i", 0.2247, 0, 0.6363], ["Nb", "4g", 0, 0.2449, 0], ["Nb", "4i", 0.2862, 0, 0.3215], ["P", "4i", 0.1402, 0, 0.9091], ["P", "4i", 0.3431, 0, 0.0428], ["P", "8j", 0.0602, 0.2632, 0.6027], ["P", "8j", 0.1101, 0.2399, 0.2674], ["O", "4h", 0, 0.3302, 0.5], ["O", "4i", 0.1265, 0, 0.7897], ["O", "4i", 0.2593, 0, 0.9424], ["O", "4i", 0.2774, 0, 0.4589], ["O", "4i", 0.2971, 0, 0.1459], ["O", "8j", 0.0237, 0.1946, 0.3381], ["O", "8j", 0.0571, 0.2394, 0.1498], ["O", "8j", 0.0946, 0.3817, 0.9726], ["O", "8j", 0.0987, 0.116, 0.9647], ["O", "8j", 0.1018, 0.3692, 0.6756], ["O", "8j", 0.1308, 0.1688, 0.5689], ["O", "8j", 0.1506, 0.3639, 0.3005], ["O", "8j", 0.1845, 0.1317, 0.2778]], "relaxed_in": "r²SCAN", "starting_structure": "a measured one from the Crystallography Open Database"}, "ground_state": {"method": "r²SCAN", "program": "dft", "energy_above_hull_meV_per_atom": 0, "magnetic_order": "none"}, "run_times": {"this_property": ["HSE06 single point (60 atoms, 9 k-points): 54 s on 16 vCPUs (AMD EPYC).", "HSE06 DFPT permittivity and Born charges with their ground state (60 atoms, 9 k-points, further k-points of its own for the field's response): 4.3 min on 32 vCPUs (AMD EPYC).", "Together these used 2.6 vCPU-hours."]}}